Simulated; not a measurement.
{"material": "La(001) on Mo-ended Mo₂B(001) (CuAl₂ structure)", "family": "metal films on borides", "design": {"metal": "La(001)", "substrate": "Mo2B(001):Mo"}, "interface": "La(001) on Mo-ended Mo₂B(001) (CuAl₂ structure)", "metal_structure": "fcc", "model": "A clean film on a clean face, at 0 K. It is strained to a common cell with at least six of its atoms to a layer, and never to a smaller one or a multiple of that, even where the two lattices match, so it usually meets the face at many different sites. The work of adhesion is the work to part them, or twice the metal's surface energy if that is less. The contact angle follows from it by the Young–Dupré equation.", "method": "r²SCAN+rVV10 with PAW at 450 eV, in the DFT code. The learned potential PET-MAD searched for the face's reconstruction and the film's placing, and DFT relaxed the lowest that it found, with the ceramic's lower half held and the film's outer layers rigid. There is no dipole correction. Each material's crystal and surface energy, and an insulator's band edges, were calculated once beforehand, and aren't among this design's timed runs.", "check_against_measurements": {"summary": "The work of adhesion was compared with published wetting, mostly read at second hand (Samsonov 1973, Passerone 2006 and 2007, and others). Nearly all is of liquid drops, whose works were divided by 0.78, the median ratio of the liquids' measured tensions to the calculated surface energies. On 18 pairs, changes were 1.21 J/m² off, against 1.36 for predicting none. All 18 were calculated to wet fully, though 13 were measured at over 90°, perhaps on oxidised faces. Each value is then twice the metal's surface energy, whatever the substrate. With one disputed pair, Cu on TiB₂, the method is no better than predicting no change. The height is unchecked. Those pairs are all on TiB₂, ZrB₂ and HfB₂, so the other borides are unchecked, as are films of Sb, Bi and compounds.", "properties": {"work of adhesion": {"bar": "missed, with an error in a change of 1.21 J/m² where at most 0.45 was allowed, and 55% of signs right where 80% were needed", "least_change_taken_as_resolved": "1.3 J/m²"}}}, "warnings": ["This face's ending names its highest atoms, or an ionic crystal's highest cation, which needn't make up its whole outer plane."], "work_of_adhesion_J_per_m2": 1.68, "work_to_part_J_per_m2": 2.97, "work_to_part_before_sides_relax_J_per_m2": 3.27, "work_to_part_by_PET_MAD_J_per_m2": 2.4, "given_back_as_sides_relax_J_per_m2": {"film": 0.18, "ceramic": 0.12}, "contact_angle_degrees": 0, "metal_surface_energy_J_per_m2": 0.84, "ceramic_surface_energy_mean_of_both_faces_J_per_m2": 3.36, "first_layer_above_highest_ceramic_atom_angstrom": 2.28, "first_layer_to_nearest_ceramic_atom": {"La–Mo": {"least_angstrom": 2.65, "mean_angstrom": 2.8, "film_atoms": 9, "film_atoms_near_the_least": 9, "near_means_within_angstrom": 0.35}, "La–B": {"least_angstrom": 3.17, "mean_angstrom": 3.8, "film_atoms": 9, "film_atoms_near_the_least": 3, "near_means_within_angstrom": 0.35}}, "in_the_top_angstrom_of_a_cell_of_the_bare_face": "4 Mo and 1 B", "area_angstrom2": 122.3, "film_principal_strains": [-0.0032, -0.0032], "angle_as_laid_between_film_shortest_in_plane_bond_and_face_shortest_repeat_degrees": 0.0, "k_mesh": [3, 3, 1], "crystals": ["Mo₂B is indexed in I4/mcm, with a = 5.530 Å, c = 4.740 Å, as DFT relaxed it. It started from the Crystallography Open Database's entry 1511240, which PET-MAD relaxed first."], "structure_relaxed_by_PET_MAD": {"cell_angstrom": [[11.06, 0.0, 0.0], [0.0, 11.06, 0.0], [0.0, 0.0, 29.595]], "elements": ["Mo", "Mo", "Mo", "Mo", "Mo", "Mo", "Mo", "Mo", "Mo", "Mo", "Mo", "Mo", "Mo", "Mo", "Mo", "Mo", "B", "B", "B", "B", "B", "B", "B", "B", "Mo", "Mo", "Mo", "Mo", "Mo", "Mo", "Mo", "Mo", "Mo", "Mo", "Mo", "Mo", "Mo", "Mo", "Mo", "Mo", "B", "B", "B", "B", "B", "B", "B", "B", "Mo", "Mo", "Mo", "Mo", "Mo", "Mo", "Mo", "Mo", "Mo", "Mo", "Mo", "Mo", "Mo", "Mo", "Mo", "Mo", "B", "B", "B", "B", "B", "B", "B", "B", "Mo", "Mo", "Mo", "Mo", "Mo", "Mo", "Mo", "Mo", "Mo", "Mo", "Mo", "Mo", "Mo", "Mo", "Mo", "Mo", "B", "B", "B", "B", "B", "B", "B", "B", "La", "La", "La", "La", "La", "La", "La", "La", "La", "La", "La", "La", "La", "La", "La", "La", "La", "La", "La", "La", "La", "La", "La", "La", "La", "La", "La", "La", "La", "La", "La", "La", "La", "La", "La", "La"], "positions_angstrom": [[3.547, 9.907, 13.3], [3.605, 4.52, 13.312], [9.206, 10.11, 13.254], [9.236, 4.475, 13.308], [0.905, 9.127, 13.169], [1.11, 3.631, 13.303], [6.674, 9.136, 13.336], [6.576, 3.718, 13.306], [1.989, 6.652, 13.303], [1.906, 0.957, 13.253], [7.351, 6.524, 13.264], [7.403, 1.123, 13.372], [4.596, 7.44, 13.169], [4.456, 1.903, 13.3], [9.863, 7.449, 13.388], [10.1, 1.851, 13.238], [2.758, 8.296, 11.844], [2.763, 2.764, 11.904], [8.304, 8.301, 11.905], [8.299, 2.755, 11.963], [0.027, 0.001, 12.279], [0.029, 5.577, 12.528], [5.521, -0.028, 12.535], [5.494, 5.504, 12.311], [0.874, 7.317, 10.957], [0.898, 1.813, 10.93], [6.45, 7.309, 10.934], [6.432, 1.771, 10.991], [3.724, 6.414, 10.918], [3.763, 0.897, 10.975], [9.279, 6.42, 10.978], [9.252, 0.905, 10.934], [4.652, 9.272, 10.96], [4.629, 3.722, 10.957], [10.149, 9.273, 10.922], [10.152, 3.752, 10.977], [1.808, 10.177, 10.914], [1.783, 4.642, 10.969], [7.31, 10.172, 10.966], [7.324, 4.604, 10.964], [2.766, 8.294, 9.876], [2.769, 2.767, 9.882], [8.296, 8.294, 9.875], [8.293, 2.763, 9.864], [-0.002, 0.006, 9.642], [-0.004, 5.526, 9.653], [5.534, 0.004, 9.653], [5.535, 5.522, 9.653], [3.703, 10.123, 8.545], [3.703, 4.593, 8.545], [9.233, 10.123, 8.545], [9.233, 4.593, 8.545], [0.938, 9.233, 8.545], [0.938, 3.702, 8.545], [6.468, 9.233, 8.545], [6.468, 3.702, 8.545], [1.828, 6.468, 8.545], [1.828, 0.938, 8.545], [7.358, 6.468, 8.545], [7.358, 0.938, 8.545], [4.593, 7.358, 8.545], [4.593, 1.828, 8.545], [10.123, 7.358, 8.545], [10.123, 1.828, 8.545], [0.0, 11.06, 7.391], [0.0, 5.53, 7.391], [5.53, 11.06, 7.391], [5.53, 5.53, 7.391], [2.765, 8.295, 7.383], [2.765, 2.765, 7.383], [8.295, 8.295, 7.383], [8.295, 2.765, 7.383], [0.929, 7.368, 6.202], [0.929, 1.838, 6.202], [6.459, 7.368, 6.202], [6.459, 1.838, 6.202], [3.692, 6.459, 6.202], [3.692, 0.929, 6.202], [9.222, 6.459, 6.202], [9.222, 0.929, 6.202], [4.601, 9.222, 6.202], [4.601, 3.692, 6.202], [10.132, 9.222, 6.202], [10.132, 3.692, 6.202], [1.838, 10.131, 6.202], [1.838, 4.601, 6.202], [7.368, 10.131, 6.202], [7.368, 4.601, 6.202], [2.765, 8.295, 5.5], [2.765, 2.765, 5.5], [8.295, 8.295, 5.5], [8.295, 2.765, 5.5], [0.0, 11.06, 5.506], [0.0, 5.53, 5.506], [5.53, 11.06, 5.506], [5.53, 5.53, 5.506], [12.266, 9.655, 15.738], [11.685, 5.855, 15.634], [13.112, 13.343, 15.899], [8.502, 9.324, 15.906], [8.262, 5.664, 15.943], [9.327, 13.153, 15.766], [16.146, 10.733, 15.608], [15.716, 6.951, 15.733], [16.607, 14.078, 15.924], [14.255, 11.937, 18.675], [13.636, 8.22, 18.729], [14.368, 4.794, 18.57], [10.892, 11.082, 18.702], [10.009, 7.433, 18.628], [10.79, 3.87, 18.676], [7.175, 11.783, 18.672], [6.336, 8.08, 18.678], [7.183, 4.588, 18.765], [12.379, 9.846, 21.48], [12.379, 6.159, 21.48], [12.379, 13.532, 21.48], [8.692, 9.846, 21.48], [8.692, 6.159, 21.48], [8.692, 13.532, 21.48], [16.065, 9.846, 21.48], [16.065, 6.159, 21.48], [16.065, 13.532, 21.48], [14.222, 11.689, 24.095], [14.222, 8.002, 24.095], [14.222, 4.316, 24.095], [10.535, 11.689, 24.095], [10.535, 8.002, 24.095], [10.535, 4.316, 24.095], [6.849, 11.689, 24.095], [6.849, 8.002, 24.095], [6.849, 4.316, 24.095]]}, "structure_relaxed_by_DFT": {"cell_angstrom": [[11.06, 0.0, 0.0], [0.0, 11.06, 0.0], [0.0, 0.0, 29.595]], "elements": ["Mo", "Mo", "Mo", "Mo", "Mo", "Mo", "Mo", "Mo", "Mo", "Mo", "Mo", "Mo", "Mo", "Mo", "Mo", "Mo", "B", "B", "B", "B", "B", "B", "B", "B", "Mo", "Mo", "Mo", "Mo", "Mo", "Mo", "Mo", "Mo", "Mo", "Mo", "Mo", "Mo", "Mo", "Mo", "Mo", "Mo", "B", "B", "B", "B", "B", "B", "B", "B", "Mo", "Mo", "Mo", "Mo", "Mo", "Mo", "Mo", "Mo", "Mo", "Mo", "Mo", "Mo", "Mo", "Mo", "Mo", "Mo", "B", "B", "B", "B", "B", "B", "B", "B", "Mo", "Mo", "Mo", "Mo", "Mo", "Mo", "Mo", "Mo", "Mo", "Mo", "Mo", "Mo", "Mo", "Mo", "Mo", "Mo", "B", "B", "B", "B", "B", "B", "B", "B", "La", "La", "La", "La", "La", "La", "La", "La", "La", "La", "La", "La", "La", "La", "La", "La", "La", "La", "La", "La", "La", "La", "La", "La", "La", "La", "La", "La", "La", "La", "La", "La", "La", "La", "La", "La"], "positions_angstrom": [[3.546, 9.87, 13.272], [3.68, 4.556, 13.254], [9.161, 10.243, 13.194], [9.341, 4.555, 13.275], [0.822, 9.116, 13.092], [1.09, 3.756, 13.193], [6.75, 9.139, 13.303], [6.505, 3.8, 13.292], [2.009, 6.708, 13.274], [1.895, 0.869, 13.201], [7.356, 6.472, 13.199], [7.24, 1.015, 13.331], [4.667, 7.442, 13.103], [4.473, 1.802, 13.23], [9.818, 7.525, 13.401], [10.23, 1.783, 13.246], [2.764, 8.298, 11.838], [2.757, 2.754, 11.966], [8.318, 8.31, 11.88], [8.322, 2.745, 12.275], [0.021, -0.003, 12.098], [0.055, 5.697, 12.496], [5.471, -0.106, 12.453], [5.501, 5.513, 12.11], [0.889, 7.325, 10.912], [0.906, 1.837, 10.924], [6.471, 7.309, 10.885], [6.479, 1.795, 10.974], [3.71, 6.419, 10.885], [3.762, 0.903, 10.926], [9.304, 6.444, 10.96], [9.22, 0.955, 10.94], [4.648, 9.261, 10.919], [4.608, 3.692, 10.925], [10.151, 9.271, 10.883], [10.11, 3.738, 10.966], [1.829, 10.174, 10.888], [1.773, 4.64, 10.923], [7.306, 10.158, 10.915], [7.361, 4.55, 10.968], [2.769, 8.298, 9.844], [2.759, 2.767, 9.847], [8.306, 8.295, 9.869], [8.291, 2.767, 9.739], [-0.009, 0.026, 9.73], [-0.014, 5.518, 9.672], [5.536, 0.013, 9.669], [5.545, 5.501, 9.734], [3.703, 10.123, 8.545], [3.703, 4.593, 8.545], [9.233, 10.123, 8.545], [9.233, 4.593, 8.545], [0.938, 9.233, 8.545], [0.938, 3.702, 8.545], [6.468, 9.233, 8.545], [6.468, 3.702, 8.545], [1.828, 6.468, 8.545], [1.828, 0.938, 8.545], [7.358, 6.468, 8.545], [7.358, 0.938, 8.545], [4.593, 7.358, 8.545], [4.593, 1.828, 8.545], [10.123, 7.358, 8.545], [10.123, 1.828, 8.545], [0.0, 11.06, 7.391], [0.0, 5.53, 7.391], [5.53, 11.06, 7.391], [5.53, 5.53, 7.391], [2.765, 8.295, 7.383], [2.765, 2.765, 7.383], [8.295, 8.295, 7.383], [8.295, 2.765, 7.383], [0.929, 7.368, 6.202], [0.929, 1.838, 6.202], [6.459, 7.368, 6.202], [6.459, 1.838, 6.202], [3.692, 6.459, 6.202], [3.692, 0.929, 6.202], [9.222, 6.459, 6.202], [9.222, 0.929, 6.202], [4.601, 9.222, 6.202], [4.601, 3.692, 6.202], [10.132, 9.222, 6.202], [10.132, 3.692, 6.202], [1.838, 10.131, 6.202], [1.838, 4.601, 6.202], [7.368, 10.131, 6.202], [7.368, 4.601, 6.202], [2.765, 8.295, 5.5], [2.765, 2.765, 5.5], [8.295, 8.295, 5.5], [8.295, 2.765, 5.5], [0.0, 11.06, 5.506], [0.0, 5.53, 5.506], [5.53, 11.06, 5.506], [5.53, 5.53, 5.506], [12.074, 9.948, 15.6], [11.711, 6.015, 15.604], [12.622, 13.589, 15.698], [8.431, 9.375, 15.935], [8.276, 5.642, 15.799], [8.821, 13.205, 15.644], [16.072, 10.485, 15.558], [15.778, 6.493, 15.573], [16.327, 13.952, 15.759], [14.114, 11.683, 18.766], [14.115, 8.021, 18.753], [14.117, 4.304, 18.691], [10.542, 11.7, 18.696], [10.464, 7.972, 18.632], [10.449, 4.266, 18.756], [6.748, 11.778, 18.663], [6.646, 8.049, 18.75], [6.748, 4.394, 18.775], [12.278, 9.85, 21.177], [12.278, 6.164, 21.177], [12.278, 13.537, 21.177], [8.591, 9.85, 21.177], [8.591, 6.164, 21.177], [8.591, 13.537, 21.177], [15.965, 9.85, 21.177], [15.965, 6.164, 21.177], [15.965, 13.537, 21.177], [14.121, 11.694, 23.792], [14.121, 8.007, 23.792], [14.121, 4.32, 23.792], [10.435, 11.694, 23.792], [10.435, 8.007, 23.792], [10.435, 4.32, 23.792], [6.748, 11.694, 23.792], [6.748, 8.007, 23.792], [6.748, 4.32, 23.792]]}, "work_of_adhesion_is_capped": "The calculated work to part is larger than the metal's own work of cohesion, so the work of adhesion is the latter. The work to part is the interface's, and a margin of under about 0.1 J/m² doesn't settle which would break first.", "run_times": ["search of a film's placings with PET-MAD (132 atoms): 73 s on 16 vCPUs (AMD EPYC).", "r²SCAN+rVV10 relaxation of a slab, 5 runs (36 to 132 atoms): 210 to 2,882 s each on 16 vCPUs (Intel Xeon)."]}